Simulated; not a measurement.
{"formula": "C12H10N2O3", "space_group": "P-1", "property": "orbital make-up of the electronic states", "method": {"name": "r²SCAN+rVV10, with Löwdin's projections of the states", "program": "our DFT code", "known_error": "In our tests on 61 crystals, our DFT code and VASP agreed within 0.05 eV on a centre and 1 point on a share nine times in ten, but another choice of orbitals often changes a share by 10 to 60% of itself, and typically moves a centre by 0.1 eV, or by 0.3 for an early metal's d and 0.7 for a metal's p."}, "notes": ["Our DFT code projects the states on free atoms' orbitals, made orthogonal by Löwdin's method, and our own script averages over energy, so counts and shares are approximate.", "A shell's centre is the mean energy of the middle 80% of its filled states, over all its element's atoms, and its marks are the means around their 10% and 90% points. Its count includes its share of the bonds, so a formally empty shell has one too.", "What a shell has below the lowest energy that is counted, as in the 2s bands of N, O and F, is left out, so its count can be short.", "Energies are from the valence-band top, and states are counted down to −12 eV. A shell may have gaps between its marks, so its centre is a mean and needn't be a level. Weight in a distant band can pull a mark far out, and the centre too.", "The shares of the highest filled and the lowest empty state are means over any states that are degenerate with them. Those within 0.3 eV can differ, since a flatter band nearby can outweigh that state.", "The rest of the states lies in shells that aren't named, such as most elements' outer s, or in no orbital, as between the atoms.", "The remaining notes are on the crystal's structure and ground state.", "In a crystal of molecules, the gap in r²SCAN+rVV10 was typically 35 to 45% narrower than by G₀W₀ in our tests."], "values": {"filled_shells": {"C 2p": {"electrons_per_atom": 2.7, "centre_eV": -4.75, "lower_mark_eV": -9.3, "upper_mark_eV": -0.8}, "H 1s": {"electrons_per_atom": 0.7, "centre_eV": -5.54, "lower_mark_eV": -9.4, "upper_mark_eV": -2.5}, "O 2p": {"electrons_per_atom": 4.3, "centre_eV": -4.07, "lower_mark_eV": -8.5, "upper_mark_eV": -1.3}, "N 2p": {"electrons_per_atom": 2.7, "centre_eV": -5.23, "lower_mark_eV": -9.2, "upper_mark_eV": -1.2}}, "shares_within_0.3_eV_of_the_valence_band_top_percent": {"C 2p": 82, "O 2p": 9, "H 1s": 6, "N 2p": 2, "the rest": 1}, "shares_within_0.3_eV_of_the_conduction_band_bottom_percent": {"O 2p": 42, "C 2p": 28, "N 2p": 27, "H 1s": 1, "the rest": 3}, "shares_of_the_highest_filled_state_percent": {"C 2p": 82, "O 2p": 10, "H 1s": 6, "N 2p": 2, "the rest": 1}, "shares_of_the_lowest_empty_state_percent": {"O 2p": 41, "C 2p": 28, "N 2p": 27, "H 1s": 1, "the rest": 3}}, "structure": {"cell": {"a": 6.994, "b": 7.575, "c": 10.848, "alpha": 84.3, "beta": 82, "gamma": 62.74}, "sites": [["C", "2i", 0.2019, 0.4769, 0.2197], ["C", "2i", 0.2002, 0.3165, 0.2931], ["C", "2i", 0.2287, 0.0551, 0.7516], ["C", "2i", 0.2314, 0.6467, 0.0144], ["C", "2i", 0.2321, 0.4696, 0.09], ["C", "2i", 0.2314, 0.1456, 0.238], ["C", "2i", 0.2491, 0.0327, 0.6241], ["C", "2i", 0.2647, 0.2978, 0.0356], ["C", "2i", 0.2648, 0.1365, 0.1091], ["C", "2i", 0.2699, 0.7401, 0.8011], ["C", "2i", 0.281, 0.8524, 0.5845], ["C", "2i", 0.2958, 0.7028, 0.6731], ["H", "2i", 0.0762, 0.7792, 0.0295], ["H", "2i", 0.1757, 0.3265, 0.3933], ["H", "2i", 0.1832, 0.6071, 0.2639], ["H", "2i", 0.2069, 0.1934, 0.7858], ["H", "2i", 0.232, 0.0194, 0.295], ["H", "2i", 0.2451, 0.1524, 0.5595], ["H", "2i", 0.2922, 0.2903, 0.9351], ["H", "2i", 0.2906, 0.0046, 0.0641], ["H", "2i", 0.302, 0.8216, 0.4869], ["H", "2i", 0.357, 0.6815, 0.0383], ["O", "2i", 0.2732, 0.5998, 0.8852], ["O", "2i", 0.2771, 0.5119, 0.5287], ["O", "2i", 0.43, 0.3626, 0.695], ["N", "2i", 0.2344, 0.9152, 0.8379], ["N", "2i", 0.3363, 0.5135, 0.6303]], "relaxed_in": "r²SCAN+rVV10", "starting_structure": "a measured one from the Crystallography Open Database"}, "ground_state": {"method": "r²SCAN+rVV10", "program": "our DFT code", "energy_above_hull_meV_per_atom": 359, "magnetic_order": "none"}, "notes_on_the_results": {"notes": ["The remaining notes are on the crystal's structure and ground state.", "Its volume ends 8% smaller than in the measured structure from which it began. The calculation leaves out thermal and zero-point expansion."]}, "run_times": {"this_property": ["Our DFT code, r²SCAN+rVV10 single point with density of states (54 atoms, 48 k-points, 486-point k-mesh for the density of states): 1.8 min on 16 vCPUs (AMD EPYC)."]}}